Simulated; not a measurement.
{"formula": "Li3SmS3", "space_group": "R-3", "property": "relaxed structure and formation energy", "method": {"name": "r²SCAN", "program": "our DFT code", "known_error": "On compounds of trivalent lanthanides with 4f in the core in our tests, it missed measured volumes by 1.5% and five formation enthalpies by 0.1 eV per atom on average. Its competing phases and elements may have used any of our builds. Put on one zero, their energies agreed within 0.13 meV per atom in nine of ten, but about one magnetic run in fifty ended in another state."}, "notes": ["A learned potential took the relaxation's first steps, and DFT finished it. No distortion of lower symmetry was looked for, except any that an order of spins or orbitals brings, so the crystal may be unstable against one.", "The hull is built from a list of measured and predicted phases of these elements, in the same method. Most of those were relaxed by a learned potential and then loosely by DFT, which in a few left the potential's cell as it was.", "The formation energy is relative to bcc Li, rhombohedral Sm and orthorhombic S₈.", "Our list of phases has no other structure of this formula, so none was compared.", "Sm is calculated as trivalent, with its 4f electrons held in the core, so their moment and levels are left out. Its PAW file is pslibrary's, regenerated with an added f projector that was set by agreement with VASP.", "Holding 4f in the core leaves false steps in formation energy from one lanthanide to the next. The energy above the hull mostly cancels these steps. A frozen 4f shell overstates the lanthanides' contraction. In our r²SCAN tests against measured cells, insulators' volumes were typically 2% too large with Pr or Nd and 1 to 2% too small with Dy to Tm, against 0.5% too large with Y, La or Lu. Sm's empty 4f level may really lie below the conduction band, and narrow the gap.", "The gap in r²SCAN is usually too narrow, unless a real 4f level lies inside it."], "structure": {"cell": {"a": 7.041, "c": 19.607}, "sites": [["Li", "18f", 0.01, 0.3065, 0.1224], ["Sm", "6c", 0, 0, 0.3336], ["S", "18f", 0.0038, 0.3636, 0.915]], "relaxed_in": "r²SCAN", "before_relaxation": {"source": "a calculated one from the Alexandria database", "space_group": "R-3", "cell": {"a": 7.071, "c": 19.663}, "sites": [["Li", "18f", 0.0094, 0.3067, 0.122], ["Sm", "6c", 0, 0, 0.3335], ["S", "18f", 0.0039, 0.3638, 0.9151]]}}, "values": {"formation_energy_eV_per_atom": -1.822, "energy_above_hull_meV_per_atom": 13, "band_gap_eV": 3.24, "gap_is_direct": false, "least_direct_gap_eV": 3.52, "density_g_per_cm3": 3.16, "volume_Å3_per_atom": 20.04, "magnetic_order_without_4f_moments": "none", "dimensions_of_bonding": 3, "is_polar": false, "nearest_neighbours_Å": {"Li–S": 2.44, "Sm–S": 2.79}, "neighbours": {"Li": "4 S at 2.44 to 2.51 Å [LiS₄ tetrahedron, angles 101 to 126°]", "Sm": "6 S (3 at 2.79 and 3 at 2.82 Å) [SmS₆ octahedron, angles 87 to 97°]", "S": "4 Li at 2.44 to 2.51 Å and 2 Sm at 2.79 and 2.82 Å"}, "shortest_distances_of_other_pairs_Å": {"Li–Li": 2.86, "Li–Sm": 3.4}, "lowest_mixture_of_other_formulas": [{"formula": "LiSmS2", "space_group": "R-3m", "share_of_atoms": 0.571, "formation_energy_eV_per_atom": -2.078, "structure_is_from": "the Materials Project"}, {"formula": "Li2S", "space_group": "Fm-3m", "share_of_atoms": 0.429, "formation_energy_eV_per_atom": -1.511, "structure_is_from": "the Materials Project"}], "energy_above_that_mixture_meV_per_atom": 13}, "notes_on_the_results": {"notes": ["Through its 4 S, Li shares edges with 3 Li and 2 Sm, and corners with 6 Li (Li–S–Li 96 to 122°) and 4 Sm. Through its 6 S, Sm shares edges with 6 Li and 3 Sm, and corners with 12 Li.", "The relaxed crystal is itself among the listed phases, one from Alexandria.", "No moments survive from a start with parallel spins.", "The band gap is indirect, from Γ to the zone-boundary point k = (0.5, 0, 0.5). The least direct gap lies at a point near k = (0, 0.44, 0.06). Here k is in the reciprocal axes of the conventional cell."]}, "run_times": {"relaxation_and_ground_state": ["The learned potential PET-OMat, first guess at the structure, which DFT may not use (14 atoms): 16 s on 4 vCPUs (Intel Xeon).", "Our DFT code, r²SCAN single point, 2 runs (14 atoms): 11 s (50 k-points, spin-polarised) and 18 s (162 k-points) on 4 vCPUs (Intel Xeon).", "Our DFT code, r²SCAN relaxation (14 atoms, 50 k-points, 5 steps): 7 s on 16 vCPUs (Intel Xeon).", "Our DFT code, r²SCAN single point with band energies, 2 runs (14 atoms, 50 k-points): 17 s (bands at 25 k-points) and 18 s (bands at 41 k-points) on 4 vCPUs (Intel Xeon).", "Together these used 7.2 vCPU-minutes."]}}